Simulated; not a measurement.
{"formula": "CaPt2SnSi", "space_group": "P4/nmm", "property": "band gap", "method": {"name": "HSE06, without phonons or spin–orbit coupling", "program": "dft", "known_error": "In our tests HSE06 closed several narrow gaps, of up to 0.3 eV, and an optical one of 0.75 eV. A zero can also be false where the real crystal has a lower symmetry."}, "values": {"band_gap_eV": 0.0, "band_gap_with_spin_orbit_eV": null}, "structure": {"origin_choice": 2, "cell": {"a": 4.329, "c": 10.432}, "sites": [["Ca", "2c", 0.25, 0.25, 0.2336], ["Pt", "2a", 0.75, 0.25, 0], ["Pt", "2c", 0.25, 0.25, 0.6626], ["Sn", "2b", 0.75, 0.25, 0.5], ["Si", "2c", 0.25, 0.25, 0.8862]], "relaxed_in": "r²SCAN", "starting_structure": "a calculated one from the Open Quantum Materials Database"}, "ground_state": {"method": "r²SCAN", "program": "dft", "energy_above_hull_meV_per_atom": 0, "band_gap_eV": 0.0, "band_gap_with_spin_orbit_eV": 0.0, "magnetic_order": "none"}, "notes_on_the_results": {"notes": ["HSE06 with spin–orbit coupling wasn't run, since so plain a metal would have no gap with it either."]}, "run_times": {"this_property": ["HSE06 single point with band energies (10 atoms, 147 k-points, bands at 9 k-points): 34 s on 16 vCPUs (AMD EPYC)."]}}